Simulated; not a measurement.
{"formula": "CaCdMnF6", "space_group": "P4_2nm", "property": "effective masses", "method": {"name": "r²SCAN+U without spin–orbit coupling or phonons, as the bare bands' conductivity masses, averaged over each edge's carriers at 300 K", "program": "The DFT code and BoltzTraP2 26.3.1"}, "notes": ["A carrier's mass is the harmonic mean over directions.", "The distance to the next band is the least at one k-point, among the states within 0.1 eV of the edge.", "A density-of-states mass is that of one band with both spins which would hold as many carriers.", "The moments are held in their order, which a real crystal may have lost at 300 K. Another order, even of nearly the same energy, can halve or double a heavy mass.", "Values are capped at 50 mₑ. A heavier mass is only rough, and the interpolation's noise can make it far too light.", "These masses can depend strongly on the U, and with the same U two codes differed by a quarter in one of our tests. Real carriers in such a crystal may hop as small polarons, which are left out.", "Coordinates of k are in the reciprocal axes of the conventional cell.", "The remaining notes are on the crystal's structure and ground state.", "In our tests on five chlorides and bromides, the gap in r²SCAN with a U was up to 1.5 eV too narrow. We have tested no fluoride, whose gap may be several eV too narrow.", "r²SCAN+U can choose the wrong magnetic order, or give one to a crystal that really has none."], "caution": "Some of these results are doubtful; see the notes after them.", "structure": {"cell": {"a": 5.056, "c": 10.37}, "sites": [["Ca", "2a", 0, 0, 0], ["Cd", "2a", 0, 0, 0.3321], ["Mn", "2a", 0, 0, 0.6662], ["F", "4c", 0.188, 0.188, 0.506], ["F", "4c", 0.1906, 0.1906, 0.8254], ["F", "4c", 0.204, 0.204, 0.167]], "relaxed_in": "r²SCAN+U (U = 1.7 eV on Mn)", "starting_structure": "a calculated one from the Alexandria database"}, "values": {"electron_mass_mₑ": 0.56, "electron_masses_by_direction_mₑ": {"in the ab plane": 0.57, "along c": 0.54}, "electron_density_of_states_mass_mₑ": 0.35, "effective_density_of_conduction_states_at_300_K_per_cm3": 5.2e+18, "conduction_bottom_at": "Γ", "distance_to_the_next_conduction_band_of_its_spin_eV": 1.22, "distance_to_the_conduction_bottom_of_the_other_spin_eV": 0.27, "hole_mass_mₑ": 6.4, "hole_masses_by_direction_mₑ": {"in the ab plane": 4.3, "along c": "over 50"}, "hole_density_of_states_mass_mₑ": 14, "effective_density_of_valence_states_at_300_K_per_cm3": 1.4e+21, "valence_top_at": "near k = (0.46, 0, 0.06)", "distance_to_the_next_valence_band_of_its_spin_eV": 0.0, "distance_to_the_valence_top_of_the_other_spin_eV": 2.54}, "ground_state": {"method": "r²SCAN+U", "program": "dft", "energy_above_hull_meV_per_atom": 47, "magnetic_order": "ferromagnetic", "kind_of_order_is_decided_in_this_method": false}, "notes_on_the_results": {"notes": ["Holes, whose edge lies at a point near k = (0.46, 0, 0.06): 4.33 mₑ in the ab plane and 220 along c, with a harmonic mean of 6.43. Their density-of-states mass, that of one band with both spins which would hold as many carriers as all their valleys do, is 14.4 mₑ. At the edge's own wavevector, the next band of its spin lies 0.01 eV lower. Among the states within 0.1 eV of the edge, that vertical distance falls to zero. The other spin's edge lies about 2.54 eV lower.", "The remaining notes are on the crystal's structure and ground state.", "The magnetic order is undecided, since the lowest states are too close to rank with confidence.", "The gap depends on the order: in r²SCAN+U and on the same k-points, another state, with opposed spins and no net moment, has a gap that is 0.20 eV wider."], "on_the_method": {"known_error": "We have no test on magnets or on bands as narrow as its holes', whose masses depend strongly on the functional and the U, and whose real carriers often hop as small polarons."}}, "run_times": {"this_property": ["r²SCAN+U single point with band energies, 5 runs (18 atoms, 144 k-points, spin-polarised): from 40 s (bands at 30 k-points) to 2.0 min (bands at 320 k-points) on 16 vCPUs, summing to 6.2 min.", "r²SCAN+U single point with band energies (18 atoms, 144 k-points, bands at 1 k-point, spin-polarised): 84 s on 4 vCPUs (Intel Xeon).", "BoltzTraP2, band interpolation and Boltzmann transport (18 atoms, 6 bands, 415 irreducible k-points): 3 s on 4 vCPUs (AMD EPYC).", "Together these used 1.8 vCPU-hours."]}}